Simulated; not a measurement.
{"series": "Selective deposition: HfCp₂Me₂ [bis(cyclopentadienyl)dimethylhafnium] on each surface", "what_changes": "the surface", "about": "These values are gathered from the members' own records, and the series may have further members that aren't given here. A pair of members is compared in the methods that have both. The methods disagree on it if two put it in opposite orders, each by more than any stated margin, and it's otherwise too close to tell if one is within that margin. Signs are counted likewise. A percentage is null where the mean size is within the margin. Agreement between methods doesn't show that they're right.", "quantities": [{"quantity": "the whole molecule's adsorption energy, in eV", "methods_and_checks": ["Plane-wave PAW DFT on slabs in the DFT code. Learned potentials proposed the structures, r²SCAN+rVV10 converged them, and any other method is a single point on those. Energies have no zero-point terms. The fastest of the searched reactions is taken for each member, by transition-state theory at 250 °C and 10 Pa, so its sort can change along the series. No rate can exceed the gas's collisions with a site. A star marks what is bound to the surface, and an amorphous face is one small patch, whose sites may not be typical. A product can fall back until its by-product leaves, or until a further step uses it up, which is assumed to take a second. An H atom that splits off an arriving molecule on a metal is assumed not to return. This method's transition states missed our check against measurements: r²SCAN+rVV10 put 18 of 19, mostly of small molecules on silicon and metals, lower against the gas than experiments do, and was off by 0.38 eV on average (76% of their mean size, or 3.7 decades in a rate at 250 °C), and rev-vdW-DF2 by 0.30 eV (59%). A second check judged r²SCAN+rVV10's mean errors by pass marks that we fixed beforehand. Its measurements are mostly of small molecules, and its desorptions mostly of weakly bound ones, near 200 K. The 55 free-energy barriers to desorption from metals were 22% off, mostly too high, which passes, but is no better than guessing one value for all (rev-vdW-DF2 was 30% off, mostly too low, and misses). Without Au and Ag r²SCAN+rVV10's error is 32%, which would miss. The 31 on bare oxides and graphite were 18% off, which passes (rev-vdW-DF2 was 29% off, and misses). The 20 prefactors of desorption were 1.5 decades off, mostly too high, which only just passes, but is no better than guessing one value for all. The 16 free-energy barriers to a first reaction on metals were 26% off, mostly too low, which misses (rev-vdW-DF2 was 26% off, mostly too low, and misses). The 14 free-energy barriers to a layer's decomposition on metals were 51% off, mostly too high, which misses, and is no better than guessing one value for all (rev-vdW-DF2 was 50% off, and misses). The worst was four times too high, in a perfect layer that left its fragments no free site, and 3 more layers gave no value. The 10 chances that a precursor reacts at a collision were 4.2 decades off, too high in 8, which misses, and is no better than guessing one value for all (rev-vdW-DF2 was 4.0 decades off, too high in 8, and misses). About half of those references are our estimates from the dose that saturates a face, whereas the calculation is for its best site. The 12 chances that H₂ or CH₄ reacts at a collision with a metal were 1.6 decades off, too high in 12, which passes (rev-vdW-DF2 was 1.0 decades off, too high in 10, and passes). The 43 full layers' densities were 27% off, which misses. On metals the outcome was right for 42 of 43 molecules that react on heating, and 18 of 27 that leave whole, which misses. Another 5 of its slowest cases hadn't ended. No rate was checked for a precursor of Mo, Ru or Hf, on a native oxide, or for any precursor on a layer. These are calculated steps on ideal slabs, and no forecast of whether or where a film grows, even where the methods agree. A rule that we built on such steps called 22 of 50 published cases of selective deposition rightly (44%), where always saying “no selectivity” gets 25."], "members": [{"member": "AlN(0001), with NH₂ on three in four of the top Al atoms and NH₃ on the rest", "r²SCAN+rVV10": -0.68, "rev-vdW-DF2": -0.59, "optB88-vdW": -0.82, "HSE06-D3(BJ)": -0.74, "ωB97M-V": -0.8}, {"member": "Cu₂O(100) with 5.6 bridging OH per nm² (a model of copper's native oxide)", "r²SCAN+rVV10": -0.97, "rev-vdW-DF2": -0.75, "optB88-vdW": -0.99, "HSE06-D3(BJ)": -1.11}, {"member": "Si(100)-(2×1), with one H on each dimer atom", "note": "Our H-terminated Si(100) is taken to keep all its H, but a dimer's loss of H₂ costs only 2.2 eV on average in r²SCAN+rVV10. So a hot face has some bare dimers, whose reactions are left out, and can outweigh those that are given.", "r²SCAN+rVV10": -0.52, "rev-vdW-DF2": -0.51, "optB88-vdW": -0.71, "HSE06-D3(BJ)": -0.69, "ωB97M-V": -0.68}, {"member": "a disordered RuO₂ layer on Ru(0001), with 3.8 OH per nm² (a model of ruthenium's native oxide)", "note": "The search for poses also met a reacted state (HfCp₂Me₂ → HfC₁₁H₁₃* + CH₃*) at about -2.8 eV in r²SCAN+rVV10, below the bound molecule and every product on the surface that is given. No path to it is given, so the molecule may be held more firmly than these values and rates suggest.", "r²SCAN+rVV10": -1.7, "optB88-vdW": -1.61}, {"member": "amorphous Al₂O₃ with 7.2 OH per nm²", "note": "One of the face's protons moved to, or well towards, another atom under the bound molecule. The binding includes that, and no barrier to it was searched for.", "r²SCAN+rVV10": -1.02, "rev-vdW-DF2": -0.82, "optB88-vdW": -1.11, "HSE06-D3(BJ)": -1.11, "ωB97M-V": -1.1}, {"member": "amorphous HfO₂ with 6.7 OH per nm²", "r²SCAN+rVV10": -1.22, "rev-vdW-DF2": -1.01, "optB88-vdW": -1.34, "HSE06-D3(BJ)": -1.51, "ωB97M-V": -1.31}, {"member": "amorphous MoO₃ with 4.1 OH per nm² (a model of molybdenum's native oxide)", "note": "D3's coefficients for Mo switch near these structures, by a step of about 0.18 eV for each such atom, so HSE06-D3(BJ)'s values are less sure.", "r²SCAN+rVV10": -0.91, "rev-vdW-DF2": -0.78, "optB88-vdW": -1.02, "HSE06-D3(BJ)": -0.95}, {"member": "amorphous SiO₂ with 4.1 OH per nm²", "r²SCAN+rVV10": -1.2, "rev-vdW-DF2": -1.09, "optB88-vdW": -1.44, "HSE06-D3(BJ)": -1.35}, {"member": "amorphous Si₃N₄ with 4.3 NH₂ and 4.3 NH per nm²", "r²SCAN+rVV10": -0.86, "rev-vdW-DF2": -0.73, "optB88-vdW": -0.98, "HSE06-D3(BJ)": -0.98, "ωB97M-V": -0.98}, {"member": "amorphous Ta₂O₅ with 4.7 OH per nm²", "r²SCAN+rVV10": -1.39, "rev-vdW-DF2": -1.15, "optB88-vdW": -1.49, "HSE06-D3(BJ)": -1.58, "ωB97M-V": -1.47}, {"member": "amorphous TiO₂ with 4.1 OH per nm²", "r²SCAN+rVV10": -1.09, "rev-vdW-DF2": -0.9, "optB88-vdW": -1.25, "HSE06-D3(BJ)": -1.37, "ωB97M-V": -1.21}, {"member": "amorphous WO₃ with 4.1 OH per nm² (a model of tungsten's native oxide)", "note": "D3's coefficients for W switch near these structures, by a step of about 0.13 eV for each such atom, so HSE06-D3(BJ)'s values are less sure.", "r²SCAN+rVV10": -0.95, "rev-vdW-DF2": -0.83, "optB88-vdW": -1.11, "HSE06-D3(BJ)": -0.87}, {"member": "bare C54-TiSi₂(001)", "note": "The face has rearranged under the bound molecule, in that 5 of its Si–Si and 2 of its Ti–Si bonds parted. The binding includes that, and no barrier to it was searched for. The lowest pose, at -1.70 eV in r²SCAN+rVV10, has one of the molecule's own bonds open. It isn't taken as the bound molecule, as a reaction's path opens such a bond on its way. That can be easy, and a molecule that settles in that pose is held more firmly, and may face higher barriers, than is given.", "r²SCAN+rVV10": -1.63, "rev-vdW-DF2": -1.4, "optB88-vdW": -1.58}, {"member": "bare Co(0001)", "r²SCAN+rVV10": -1.33, "rev-vdW-DF2": -1.01, "optB88-vdW": -1.05}, {"member": "bare Cu(111)", "r²SCAN+rVV10": -0.93, "rev-vdW-DF2": -0.69, "optB88-vdW": -0.87}, {"member": "bare Mo(110)", "note": "The bound molecule has a bond far longer than in the gas (Hf–C, by 23%), so it's only loosely called whole.", "r²SCAN+rVV10": -2.18, "rev-vdW-DF2": -1.86, "optB88-vdW": -1.63}, {"member": "bare Pt(111)", "note": "The lowest pose, at -2.47 eV in r²SCAN+rVV10, has one of the molecule's own bonds open. It isn't taken as the bound molecule, as a reaction's path opens such a bond on its way. That can be easy, and a molecule that settles in that pose is held more firmly, and may face higher barriers, than is given.", "r²SCAN+rVV10": -2.18, "rev-vdW-DF2": -1.64, "optB88-vdW": -1.69}, {"member": "bare W(110)", "note": "The bound molecule has a bond far longer than in the gas (Hf–C, by 99%), so it's only loosely called whole. Its binding, and the barriers that count from it, are those of a molecule that has already opened or partly come apart.", "r²SCAN+rVV10": -4.41, "rev-vdW-DF2": -3.79, "optB88-vdW": -3.35}, {"member": "bare cubic TaN(100), distorted", "note": "One of its paths starts from a minimum at about -2.2 eV in r²SCAN+rVV10, which lies below the bound molecule but wasn't counted as whole. A molecule that settles there is held more firmly, and may face higher barriers, than is given. Our TaN(100) has only three planes, which may be too few. ", "r²SCAN+rVV10": -1.22, "rev-vdW-DF2": -1.02, "optB88-vdW": -1.13}, {"member": "hydroxylated monoclinic ZrO₂(-111), with 4.5 bridging OH per nm²", "note": "The face has rearranged under the bound molecule, in that 1 of its Zr–O bonds parted. The binding includes that, and no barrier to it was searched for.", "r²SCAN+rVV10": -1.08, "rev-vdW-DF2": -0.9, "optB88-vdW": -1.14, "HSE06-D3(BJ)": -1.4, "ωB97M-V": -1.12}, {"member": "methylated amorphous SiO₂ (a model of SiOCH), with 2.8 Si–CH₃ and 1.4 OH per nm²", "r²SCAN+rVV10": -0.75, "rev-vdW-DF2": -0.67, "optB88-vdW": -0.93, "HSE06-D3(BJ)": -0.88, "ωB97M-V": -0.83}, {"member": "wurtzite CoO(0001) with 5.7 bridging OH per nm² (a model of cobalt's native oxide)", "note": "On the cobalt oxide, rev-vdW-DF2 and optB88-vdW nearly close the slab's gap (to 0.1 and 0.2 eV, against 0.9 in r²SCAN+rVV10 and 2.6 in HSE06-D3(BJ)), so their values there deserve less trust. For two layers' loss by heat they put the products 0.4 to 1.1 eV (18 to 36%) below r²SCAN+rVV10's, where HSE06-D3(BJ) put them 0.3 eV above.", "r²SCAN+rVV10": -0.85, "rev-vdW-DF2": -0.63, "optB88-vdW": -0.87, "HSE06-D3(BJ)": -0.86}, {"member": "β-Si₃N₄(0001) with 6.0 OH and 6.0 NH per nm²", "r²SCAN+rVV10": -0.7, "rev-vdW-DF2": -0.58, "optB88-vdW": -0.8, "HSE06-D3(BJ)": -0.78, "ωB97M-V": -0.78}]}, {"quantity": "the energy of the fastest reaction's top, from the reactants, in eV", "methods_and_checks": ["Plane-wave PAW DFT on slabs in the DFT code. Learned potentials proposed the structures, r²SCAN+rVV10 converged them, and any other method is a single point on those. Energies have no zero-point terms. The fastest of the searched reactions is taken for each member, by transition-state theory at 250 °C and 10 Pa, so its sort can change along the series. No rate can exceed the gas's collisions with a site. A star marks what is bound to the surface, and an amorphous face is one small patch, whose sites may not be typical. A product can fall back until its by-product leaves, or until a further step uses it up, which is assumed to take a second. An H atom that splits off an arriving molecule on a metal is assumed not to return. This method's transition states missed our check against measurements: r²SCAN+rVV10 put 18 of 19, mostly of small molecules on silicon and metals, lower against the gas than experiments do, and was off by 0.38 eV on average (76% of their mean size, or 3.7 decades in a rate at 250 °C), and rev-vdW-DF2 by 0.30 eV (59%). A second check judged r²SCAN+rVV10's mean errors by pass marks that we fixed beforehand. Its measurements are mostly of small molecules, and its desorptions mostly of weakly bound ones, near 200 K. The 55 free-energy barriers to desorption from metals were 22% off, mostly too high, which passes, but is no better than guessing one value for all (rev-vdW-DF2 was 30% off, mostly too low, and misses). Without Au and Ag r²SCAN+rVV10's error is 32%, which would miss. The 31 on bare oxides and graphite were 18% off, which passes (rev-vdW-DF2 was 29% off, and misses). The 20 prefactors of desorption were 1.5 decades off, mostly too high, which only just passes, but is no better than guessing one value for all. The 16 free-energy barriers to a first reaction on metals were 26% off, mostly too low, which misses (rev-vdW-DF2 was 26% off, mostly too low, and misses). The 14 free-energy barriers to a layer's decomposition on metals were 51% off, mostly too high, which misses, and is no better than guessing one value for all (rev-vdW-DF2 was 50% off, and misses). The worst was four times too high, in a perfect layer that left its fragments no free site, and 3 more layers gave no value. The 10 chances that a precursor reacts at a collision were 4.2 decades off, too high in 8, which misses, and is no better than guessing one value for all (rev-vdW-DF2 was 4.0 decades off, too high in 8, and misses). About half of those references are our estimates from the dose that saturates a face, whereas the calculation is for its best site. The 12 chances that H₂ or CH₄ reacts at a collision with a metal were 1.6 decades off, too high in 12, which passes (rev-vdW-DF2 was 1.0 decades off, too high in 10, and passes). The 43 full layers' densities were 27% off, which misses. On metals the outcome was right for 42 of 43 molecules that react on heating, and 18 of 27 that leave whole, which misses. Another 5 of its slowest cases hadn't ended. No rate was checked for a precursor of Mo, Ru or Hf, on a native oxide, or for any precursor on a layer. These are calculated steps on ideal slabs, and no forecast of whether or where a film grows, even where the methods agree. A rule that we built on such steps called 22 of 50 published cases of selective deposition rightly (44%), where always saying “no selectivity” gets 25."], "members": [{"member": "AlN(0001), with NH₂ on three in four of the top Al atoms and NH₃ on the rest", "note": "N–H* + HfCp₂Me₂ → N–Hf(C₅H₅)₂Me* + CH₄. Its top is the highest structure on the lowest way through all that DFT's search calculated, and may be no true saddle. ", "r²SCAN+rVV10": 1.63, "rev-vdW-DF2": 1.66, "optB88-vdW": 1.49, "HSE06-D3(BJ)": 1.67}, {"member": "Cu₂O(100) with 5.6 bridging OH per nm² (a model of copper's native oxide)", "note": "O–H* + HfCp₂Me₂ → O–Hf(C₅H₅)₂Me* + CH₄.", "r²SCAN+rVV10": -0.61, "rev-vdW-DF2": -0.27, "optB88-vdW": -0.5, "HSE06-D3(BJ)": -0.61}, {"member": "Si(100)-(2×1), with one H on each dimer atom", "note": "Si–H* + HfCp₂Me₂ → Si–Hf(C₅H₅)₂Me* + CH₄. Our H-terminated Si(100) is taken to keep all its H, but a dimer's loss of H₂ costs only 2.2 eV on average in r²SCAN+rVV10. So a hot face has some bare dimers, whose reactions are left out, and can outweigh those that are given.", "r²SCAN+rVV10": 0.42, "rev-vdW-DF2": 0.36, "optB88-vdW": 0.24, "HSE06-D3(BJ)": 0.18}, {"member": "a disordered RuO₂ layer on Ru(0001), with 3.8 OH per nm² (a model of ruthenium's native oxide)", "note": "HfCp₂Me₂ → Hf(C₅H₅)₂Me* + Me*. Another proposed path, which might be lower, came to nothing in DFT. Its saddle is very loose, or another motion's. The search for poses also met a reacted state (HfCp₂Me₂ → HfC₁₁H₁₃* + CH₃*) at about -2.8 eV in r²SCAN+rVV10, below the bound molecule and every product on the surface that is given. No path to it is given, so the molecule may be held more firmly than these values and rates suggest.", "r²SCAN+rVV10": -1.5, "rev-vdW-DF2": -1.08, "optB88-vdW": -1.35}, {"member": "amorphous Al₂O₃ with 7.2 OH per nm²", "note": "O–H* + HfCp₂Me₂ → O–Hf(C₅H₅)₂Me* + CH₄. One of the face's protons moved to, or well towards, another atom under the bound molecule. The binding includes that, and no barrier to it was searched for.", "r²SCAN+rVV10": -0.74, "rev-vdW-DF2": -0.6, "optB88-vdW": -0.86, "HSE06-D3(BJ)": -0.78, "ωB97M-V": -0.67}, {"member": "amorphous HfO₂ with 6.7 OH per nm²", "note": "O–H* + HfCp₂Me₂ → O–Hf(C₅H₅)₂Me* + CH₄.", "r²SCAN+rVV10": -0.43, "rev-vdW-DF2": -0.27, "optB88-vdW": -0.46, "HSE06-D3(BJ)": -0.48, "ωB97M-V": -0.33}, {"member": "amorphous MoO₃ with 4.1 OH per nm² (a model of molybdenum's native oxide)", "note": "HfCp₂Me₂ → HfC₁₂H₁₆*, with new covalent bonds. A path with no barrier was found. The total spin changes on its way, and that crossing wasn't calculated. D3's coefficients for Mo switch near these structures, by a step of about 0.18 eV for each such atom, so HSE06-D3(BJ)'s values are less sure."}, {"member": "amorphous SiO₂ with 4.1 OH per nm²", "note": "O–H* + HfCp₂Me₂ → O–Hf(C₅H₅)₂Me* + CH₄. Another proposed path, which might be lower, came to nothing in DFT.", "r²SCAN+rVV10": -0.74, "rev-vdW-DF2": -0.72, "optB88-vdW": -1.05, "HSE06-D3(BJ)": -0.84, "ωB97M-V": -0.66}, {"member": "amorphous Si₃N₄ with 4.3 NH₂ and 4.3 NH per nm²", "note": "N–H* + HfCp₂Me₂ → N–Hf(C₅H₅)₂Me* + CH₄.", "r²SCAN+rVV10": 0.06, "rev-vdW-DF2": 0.18, "optB88-vdW": -0.04, "HSE06-D3(BJ)": -0.07, "ωB97M-V": 0.13}, {"member": "amorphous Ta₂O₅ with 4.7 OH per nm²", "note": "O–H* + HfCp₂Me₂ → O–Hf(C₅H₅)₂Me* + CH₄. One of its bonds parts where no saddle was located, so its saddle is that of another stage.", "r²SCAN+rVV10": -0.95, "rev-vdW-DF2": -0.8, "optB88-vdW": -1.07, "HSE06-D3(BJ)": -1.12, "ωB97M-V": -0.89}, {"member": "amorphous TiO₂ with 4.1 OH per nm²", "note": "O–H* + HfCp₂Me₂ → O–Hf(C₅H₅)₂Me* + CH₄.", "r²SCAN+rVV10": -0.77, "rev-vdW-DF2": -0.65, "optB88-vdW": -0.96, "HSE06-D3(BJ)": -0.96, "ωB97M-V": -0.72}, {"member": "amorphous WO₃ with 4.1 OH per nm² (a model of tungsten's native oxide)", "note": "O–H* + HfCp₂Me₂ → O–Hf(C₅H₅)₂Me* + CH₄. Another proposed path, which might be lower, came to nothing in DFT. D3's coefficients for W switch near these structures, by a step of about 0.13 eV for each such atom, so HSE06-D3(BJ)'s values are less sure.", "rev-vdW-DF2": -0.71, "optB88-vdW": -0.93, "HSE06-D3(BJ)": -0.96, "ωB97M-V": -0.75}, {"member": "bare C54-TiSi₂(001)", "note": "HfCp₂Me₂ → Hf(C₅H₅)Me₂* + C₅H₅*. The face has rearranged under the bound molecule, in that 5 of its Si–Si and 2 of its Ti–Si bonds parted. The binding includes that, and no barrier to it was searched for. The lowest pose, at -1.70 eV in r²SCAN+rVV10, has one of the molecule's own bonds open. It isn't taken as the bound molecule, as a reaction's path opens such a bond on its way. That can be easy, and a molecule that settles in that pose is held more firmly, and may face higher barriers, than is given.", "r²SCAN+rVV10": -1.11, "rev-vdW-DF2": -1.09, "optB88-vdW": -1.08}, {"member": "bare Co(0001)", "note": "HfCp₂Me₂ → C₁₂H₁₅Hf* + H*, by C–H scission.", "r²SCAN+rVV10": -0.98, "rev-vdW-DF2": -0.84, "optB88-vdW": -0.61}, {"member": "bare Cu(111)", "note": "HfCp₂Me₂ → C₁₂H₁₅Hf* + H*, by C–H scission. Another reaction is quicker, but mostly turns back (HfCp₂Me₂ → Hf(C₅H₅)₂Me* + Me*).", "r²SCAN+rVV10": 0.25, "rev-vdW-DF2": 0.61, "optB88-vdW": 0.52}, {"member": "bare Mo(110)", "note": "HfCp₂Me₂ → HfC₆H₈* + C₅H₅* + CH₃*, in which further bonds part too. One of its bonds parts where no saddle was located, so its saddle is that of another stage. Bonds other than its own changed too, and the energies include that. The bound molecule has a bond far longer than in the gas (Hf–C, by 23%), so it's only loosely called whole.", "r²SCAN+rVV10": -2.04, "rev-vdW-DF2": -1.72, "optB88-vdW": -1.47}, {"member": "bare Pt(111)", "note": "HfCp₂Me₂ → C₁₂H₁₅Hf* + H*, by C–H scission. The lowest pose, at -2.47 eV in r²SCAN+rVV10, has one of the molecule's own bonds open. It isn't taken as the bound molecule, as a reaction's path opens such a bond on its way. That can be easy, and a molecule that settles in that pose is held more firmly, and may face higher barriers, than is given.", "rev-vdW-DF2": -1.35}, {"member": "bare cubic TaN(100), distorted", "note": "HfCp₂Me₂ → HfC₁₁H₁₃* + CH₃*. One of its paths starts from a minimum at about -2.2 eV in r²SCAN+rVV10, which lies below the bound molecule but wasn't counted as whole. A molecule that settles there is held more firmly, and may face higher barriers, than is given. Our TaN(100) has only three planes, which may be too few. ", "r²SCAN+rVV10": -2.03, "rev-vdW-DF2": -1.57, "optB88-vdW": -1.73}, {"member": "hydroxylated monoclinic ZrO₂(-111), with 4.5 bridging OH per nm²", "note": "O–H* + HfCp₂Me₂ → O–Hf(C₅H₅)₂Me* + CH₄. The face has rearranged under the bound molecule, in that 1 of its Zr–O bonds parted. The binding includes that, and no barrier to it was searched for.", "r²SCAN+rVV10": -0.66, "rev-vdW-DF2": -0.45, "optB88-vdW": -0.68, "HSE06-D3(BJ)": -0.9, "ωB97M-V": -0.57}, {"member": "methylated amorphous SiO₂ (a model of SiOCH), with 2.8 Si–CH₃ and 1.4 OH per nm²", "note": "O–H* + HfCp₂Me₂ → O–Hf(C₅H₅)₂Me* + CH₄.", "r²SCAN+rVV10": -0.34, "rev-vdW-DF2": -0.25, "optB88-vdW": -0.52, "HSE06-D3(BJ)": -0.41, "ωB97M-V": -0.35}, {"member": "wurtzite CoO(0001) with 5.7 bridging OH per nm² (a model of cobalt's native oxide)", "note": "O–H* + HfCp₂Me₂ → O–Hf(C₅H₅)₂Me* + CH₄. Its top is the highest structure on the lowest way through all that DFT's search calculated, and may be no true saddle. On the cobalt oxide, rev-vdW-DF2 and optB88-vdW nearly close the slab's gap (to 0.1 and 0.2 eV, against 0.9 in r²SCAN+rVV10 and 2.6 in HSE06-D3(BJ)), so their values there deserve less trust. For two layers' loss by heat they put the products 0.4 to 1.1 eV (18 to 36%) below r²SCAN+rVV10's, where HSE06-D3(BJ) put them 0.3 eV above.", "rev-vdW-DF2": -0.27, "optB88-vdW": -0.48, "HSE06-D3(BJ)": -0.36}, {"member": "β-Si₃N₄(0001) with 6.0 OH and 6.0 NH per nm²", "note": "O–H* + HfCp₂Me₂ → O–Hf(C₅H₅)₂Me* + CH₄.", "r²SCAN+rVV10": -0.25, "rev-vdW-DF2": -0.22, "optB88-vdW": -0.41, "HSE06-D3(BJ)": -0.32, "ωB97M-V": -0.15}]}, {"quantity": "the fastest reaction's barrier from the bound molecule, in eV"}, {"quantity": "the fastest reaction's effective free-energy barrier G at 250 °C and 10 Pa, in eV, such that its rate for a site is (kT/h) exp(−G/kT)"}]}